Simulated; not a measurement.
{"formula": "Na2ZnInF8", "space_group": "P2/m", "property": "magnetic ground state among collinear orders", "method": {"name": "r²SCAN", "program": "dft", "known_error": "On insulators without a U in our tests, it told rightly whether a magnet has a net moment or is an antiferromagnet in 124 of 135, missed measured ordered moments by 0.4 μB on average, and gave an order to 9 of 22 that really have none. Its competing phases and elements may have used any of our builds. Put on one zero, their energies agreed within 0.13 meV per atom in nine of ten, but about one magnetic run in fifty ended in another state."}, "notes": ["The moments are spins alone, and a site's is that within a sphere whose radius is about 0.4 of its atom's shortest bond.", "A label such as F1 counts that element's sites, in the structure's order."], "caution": "Some of these results are doubtful; see the notes after them.", "values": {"magnetic_order": "antiferromagnetic", "kind_of_order_is_decided_in_this_method": true, "net_moment_μB_per_formula_unit": 0.0, "site_moments_μB": {"Zn": [0.3, -0.3], "F1": [0.2, -0.2], "F3": [0.06, -0.06]}, "list_of_orders": [{"order": "the ground state's order (spins opposed in half of the Zn–Zn pairs at 4.98 Å and none at 6.49 Å)", "energy_meV_per_magnetic_atom": -1.4}, {"order": "spins opposed in half of the Zn–Zn pairs at 4.98 Å and all at 6.49 Å", "energy_meV_per_magnetic_atom": -1.3}, {"order": "parallel spins", "energy_meV_per_magnetic_atom": 0}, {"order": "spins opposed in none of the Zn–Zn pairs at 4.98 Å and all at 6.49 Å", "energy_meV_per_magnetic_atom": 0.2}, {"order": "spins opposed in all of the Zn–Zn pairs at 4.98 Å and none at 6.49 Å", "energy_meV_per_magnetic_atom": 0.4}]}, "structure": {"cell": {"a": 4.978, "b": 6.491, "c": 4.976, "beta": 91.82}, "sites": [["Na", "2i", 0, 0.2448, 0], ["Zn", "1g", 0.5, 0, 0.5], ["In", "1h", 0.5, 0.5, 0.5], ["F", "2m", 0.2319, 0, 0.2406], ["F", "2n", 0.2054, 0.5, 0.2135], ["F", "4o", 0.322, 0.2379, 0.685]], "relaxed_in": "r²SCAN", "starting_structure": "a calculated one from the Alexandria database"}, "ground_state": {"method": "r²SCAN", "program": "dft", "energy_above_hull_meV_per_atom": 40}, "notes_on_the_results": {"notes": ["By their coarse meshes of k-points, the list's energies can be several meV off.", "The crystal's structure is within 0.1 Å of space group Cmmm.", "Spins are opposed in half of the Zn–Zn pairs at 4.98 Å and in none at 6.49 Å. The spins form alternating (001) layers, 5.0 Å apart.", "This is the lowest state found from seven collinear starts. The list's distances and energies, per Zn, are from rougher runs with fewer k-points, on the structure relaxed from parallel spins. With the two compared states relaxed and with the full k-points, this state lies 1.3 meV per Zn below parallel spins. The list leaves out further states, from +0.5 up.", "Where a spin is spread over several atoms, as here, the gap in r²SCAN was typically about half of HSE06's in our tests."]}}